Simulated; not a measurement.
{"fragment": "SiH2F2", "formula": "SiH2F2", "face": "tetragonal MoSi₂(110)", "about": "Part of a network of reactions for the thermal atomic layer deposition of MoSi2 on itself. The slab was cut from the crystal at rev-vdW-DF2's lattice (a = 3.215, c = 7.867 Å), and is 6.8 Å thick, with its lowest 50% of atoms held and Mo and Si outermost. In rev-vdW-DF2 its surface energy is 8% above that of the lowest face that was tried, (112), at chemical potentials midway between those of the film's equilibria with its two neighbouring solids. In rev-vdW-DF2's tests of this slab with Cl, CO and an adatom, a finer k-mesh than the energies' moved an energy of adsorption by up to 0.005 eV (0.2%), a wider cell (where the site was the same) by 0.007 eV (0.3%), and more held layers by 0.04 eV (2.1%), where the percentages are of those energies' mean size. The film is taken to be this form of the crystal, though it may grow in another, or be amorphous.", "method": "Plane-wave PAW DFT. rev-vdW-DF2 made the structures and vibrations, from starts that learned potentials proposed, and r²SCAN+rVV10, optB88-vdW and RPBE are single points on those structures. optB88-vdW is close kin to rev-vdW-DF2, so their agreement shows little, and RPBE has no dispersion, so it binds large fragments too weakly. A star marks what is adsorbed. Each fragment is alone in its cell on a clean face, where a film that grows is crowded and rough. Energies are electronic, with no zero-point energy unless they say so. The slab is Mo28Si56, with its lowest 42 atoms held, in a cell of 1.25 nm² by 22.5 Å, with a dipole correction. Its k-mesh is 2×2 shifted for structures and 3×3 for energies, which are extrapolated from a Gaussian smearing of 0.2 eV. Each energy had a search for lower electronic states. rev-vdW-DF2's also tested for a magnet, and the other methods have spin only where it found one. Free molecules and solids were relaxed in rev-vdW-DF2 too, in cells and meshes of their own, and each method has one cutoff for them and the slab. Atoms count as bonded within 1.22 times the sum of their covalent radii plus 0.1 Å, and hollows of different stacking aren't told apart. Wavenumbers are with the slab held still, so by the reduced mass the stretch of a bond to one of its atoms is too low, by up to about half where that atom is much the lighter.", "search": "The learned potential PET-MAD relaxed 112 starts, which were made by bringing the free molecule down onto the face, and as that could put its centre on the slab, 48 more that were docked. It then tried 64 changes to the lowest. Another learned potential relaxed 144 more starts. DFT relaxed 5 of the proposed structures.", "known_errors": ["Against 9 binding energies of H, O and small molecules on Ru, Rh and Ir, derived from measurements, the mean absolute error was 0.33 eV (29% of the mean size) in rev-vdW-DF2, 0.49 (43%) in r²SCAN+rVV10, 0.33 (29%) in optB88-vdW and 0.29 (25%) in RPBE. In rev-vdW-DF2, all of them were too strong. RPBE's error is mostly that of NH₃ and two alkanes, which it binds too weakly or not at all. In rev-vdW-DF2, 7 differences between them of over 0.2 eV (0.61 on average) were 25% off, and 100% had the right sign. So rev-vdW-DF2 missed our pass mark (0.2 eV and 25%, with differences under 50% off and 85% right in sign). Trends between faces are barely tested. No measured case had a halogen, a precursor or a large ligand, or was on Mo or a compound.", "A random 75 early fragments were searched again, about three times as hard and from another seed. In rev-vdW-DF2 that found a state over 0.1 eV lower (3% of a mean formation energy) in 6 of them, by at most 0.8 eV. The larger ones among them had had about 50 to 65 starts on PET-MAD, where later ones have 112."], "first_starts_that_became_something_else_on_PET-MAD": {"SiHF2* + H*": 38}, "adsorption_energy_eV": {"reaction": "SiH2F2(g) → SiH2F2*", "rev-vdW-DF2": -1.26, "r²SCAN+rVV10": -1.44, "optB88-vdW": -1.14, "RPBE": -0.56, "range": "0.88 eV, 80% of their mean size (0.30 eV without RPBE)", "signs": "agree"}, "formation_energy_eV": {"reaction": "2 HF(g) + SiH4(g) → SiH2F2* + 2 H2(g)", "rev-vdW-DF2": -3.73, "r²SCAN+rVV10": -4.05, "optB88-vdW": -3.72, "RPBE": -2.78, "range": "1.27 eV, 36% of their mean size (0.33 eV without RPBE)", "signs": "agree"}, "desorption": {"about": "Whole, by detailed balance with an ideal gas, assuming that every collision sticks with no barrier, on 15 sites a nm². It may react sooner. The adsorbate's atoms vibrate harmonically on a rigid slab, with imaginary modes and those under 50 cm⁻¹ raised to that, which understates the entropy of what is loosely bound.", "°C": [200, 300, 400], "rev-vdW-DF2_zero_point_change_on_adsorbing_eV": -0.07, "free_energy_of_adsorption_at_10_Pa_eV": {"rev-vdW-DF2": [-0.08, 0.17, 0.42], "r²SCAN+rVV10": [-0.26, -0.01, 0.23], "optB88-vdW": [0.04, 0.29, 0.54], "RPBE": [0.62, 0.87, 1.11]}, "log10_rate_constant_per_s": {"rev-vdW-DF2": [3.1, 5.4, 7.0], "r²SCAN+rVV10": [1.2, 3.8, 5.7], "optB88-vdW": [4.4, 6.5, 7.9], "RPBE": [10.6, 11.6, 12.3], "range": [9.4, 7.8, 6.6], "range_without_RPBE": [3.2, 2.7, 2.2]}}, "in_rev-vdW-DF2": {"bonded": "Si to 2 Mo and 2 Si; H to 1 Mo (×2)", "bonds_to_the_slab_Å": {"Si2–Si(s)": [2.47, 2.47], "Si2–Mo(s)": [2.81, 2.82], "H3–Mo(s)": [1.82], "H4–Mo(s)": [1.82]}, "own_bonds_Å": {"F1–Si2": 1.62, "Si2–H3": 1.83, "Si2–H4": 1.83, "Si2–F5": 1.62}, "bader_charge_e": -0.54, "bader_charges_e": {"F1": -0.85, "Si2": 2.06, "H3": -0.44, "H4": -0.45, "F5": -0.85}, "work_function_eV": {"clean": 4.45, "with_it": 5.06}, "d_band_centre_of_the_bonded_atoms_when_clean_eV": -0.11, "largest_move_of_a_slab_atom_Å": 0.26, "wavenumbers_cm-1": "59 86 146 187 187 237 330 573 587 708 768 777 829 1550 1559", "poses_and_their_eV_above_it_on_the_structures_mesh": [["Si to 2 Mo and 2 Si; H to 1 Mo (×2)", 0.0], ["Si to 1 Mo; H to 1 Mo", 0.14], ["Si to 1 Mo; H to 1 Mo", 0.2], ["Si to 1 Mo and 2 Si; H to 1 Mo; F to 1 Mo", 0.32]], "structure_Å": "F1 0.00 0.00 2.83; Si2 -1.24 0.24 1.81; H3 -1.60 -1.55 1.78; H4 -0.87 2.04 1.78; F5 -2.47 0.49 2.82; Si(s) 0.18 -0.02 -0.19; Si(s) -2.65 0.53 -0.19; Mo(s) -1.64 -1.85 -0.02; Mo(s) -0.83 2.36 -0.02"}, "run_times": ["a search for a fragment's poses with the learned potential PET-MAD (89 atoms): 1,207 s on 16 vCPUs (Intel Xeon).", "relaxations with a learned potential, and not DFT (89 atoms): 8 s on one shared H100.", "rev-vdW-DF2 relaxation of a slab, 6 runs (84 to 89 atoms): 23 to 226 s each on 16 vCPUs (AMD EPYC, Intel Xeon).", "rev-vdW-DF2 single point on a slab, with a search for lower electronic states, 3 runs (84 to 89 atoms): 35 to 606 s each on 16 vCPUs (AMD EPYC, Intel Xeon).", "r²SCAN+rVV10 single point on a slab, with a search for lower electronic states, 2 runs (84 to 89 atoms): 132 to 251 s each on 16 vCPUs (AMD EPYC, Intel Xeon).", "optB88-vdW single point on a slab, with a search for lower electronic states, 2 runs (84 to 89 atoms): 63 to 90 s each on 16 vCPUs (Intel Xeon).", "RPBE single point on a slab, with a search for lower electronic states, 2 runs (84 to 89 atoms): 39 to 101 s each on 16 vCPUs (AMD EPYC, Intel Xeon).", "rev-vdW-DF2 force constants of an adsorbate by finite differences in the DFT code (89 atoms): 567 s on 16 vCPUs (Intel Xeon)."]}